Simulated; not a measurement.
{"formula": "Na3AmF8", "space_group": "I4/mmm", "property": "magnetic ground state among collinear orders", "method": {"name": "r²SCAN", "program": "dft", "known_error": "On compounds of Ce, Yb and the actinides in our tests, it told rightly whether a magnet has a net moment or is an antiferromagnet in 29 of 41, and gave moments to 30 of 43 that have no magnetic order."}, "notes": ["The moments are spins alone, and a site's is that within a sphere whose radius is about 0.4 of its atom's shortest bond.", "The values with spin–orbit coupling rest on a further run, with no atom moved and the spins started along c. All the others leave it out.", "Nearly all the compounds of Am from which the hull is built are copies of like elements' compounds, so a missing competing phase is likelier than usual.", "A partly filled 5f shell has several states in r²SCAN, and a calculation can end in one that is up to 0.1 eV per atom above the lowest, with another gap and another ranking of the magnetic orders. In our tests against measurement, r²SCAN bound trivalent americium too weakly, by about 0.8 eV for each Am atom, and tetravalent by 0.4. So it can make americium divalent where it really isn't.", "The moments on americium are the spins alone, without the orbital moment, which opposes the spin and is usually as large or larger. The real moments on americium, and their order, may be quite different, or they may vanish.", "r²SCAN puts the filled 5f levels of americium too high and the empty ones too low, so the real gap may be much wider than r²SCAN's, as it was by 1.5 to 2 eV in our tests of three dioxides."], "caution": "Some of these results are doubtful; see the notes after them.", "structure": {"cell": {"a": 5.397, "c": 10.652}, "sites": [["Na", "2a", 0, 0, 0], ["Na", "4d", 0, 0.5, 0.25], ["Am", "2b", 0, 0, 0.5], ["F", "16m", 0.2336, 0.2336, 0.3831]], "relaxed_in": "r²SCAN", "starting_structure": "a calculated one, made by putting other elements into a structure from the Materials Project or the Crystallography Open Database, with its cell estimated from like compounds, by learned potentials and a fit to DFT's volumes"}, "values": {"magnetic_order": "ferromagnetic", "kind_of_order_is_decided_in_this_method": false, "net_moment_μB_per_formula_unit": 4.0, "magnetisation_T": 0.3, "site_moments_μB": {"Am": 3.79}, "with_spin_orbit": {"sizes_of_spin_moments_μB": {"Am": 3.59}, "net_spin_moment_μB_per_formula_unit": 3.85}, "without_it_on_the_same_k_points": {"sizes_of_spin_moments_μB": {"Am": 3.79}, "net_spin_moment_μB_per_formula_unit": 4.0}, "list_of_orders_from_another_structure_or_filling": [{"order": "spins opposed in half of the Am–Am pairs at 5.39 Å and half at 6.56 Å", "energy_meV_per_magnetic_atom": -198}, {"order": "spins opposed in all of the Am–Am pairs at 5.39 Å and half at 6.56 Å", "energy_meV_per_magnetic_atom": -163}, {"order": "parallel spins", "energy_meV_per_magnetic_atom": 0}, {"order": "spins opposed in none of the Am–Am pairs at 5.39 Å and all at 6.56 Å", "energy_meV_per_magnetic_atom": 1.6}]}, "ground_state": {"method": "r²SCAN", "program": "dft", "energy_above_hull_meV_per_atom": 0}, "notes_on_the_results": {"notes": ["A run with spin–orbit coupling can settle in several states, so it was started both afresh and from the saved density of a run without the coupling. The start from the density gives the values with the coupling, since it ended 34 meV per Am atom below the fresh start, which had a gap of 0.74 eV. These starts can't rule out a still lower state. Each run that read the density was on the DFT code, and its time includes a repeat of the run that saved it.", "By their coarse meshes of k-points, the list's energies can be several meV off.", "The magnetic order is undecided, since the lowest states are too close to rank with confidence. One of them has opposed spins and no net moment, and the values are for another.", "No state is clearly lower than this one, of those found from six collinear starts. The list's distances and energies, per Am, are from rougher runs with fewer k-points, on the structure to which parallel spins first relaxed. With the two compared states relaxed and with the full k-points, the best other state lies 0.2 meV per Am lower. That is so slight that parallel spins are shown by convention. In the list, the states at 0 and +1.6 are metals.", "Parallel spins gain 215 meV per Am on leaving the crystal's symmetry, under which the electrons share a degenerate level's orbitals equally. That comes from filling some of those orbitals rather than others, together with the distortion, and mostly from the filling if the atoms hardly move.", "Spin–orbit coupling, which the search of orders leaves out, splits an f shell's levels by itself, so the real crystal may gain nothing by distorting.", "A distortion to a lower symmetry strains the crystal by up to 0.8%, which is averaged out in the structure that is given.", "The list is from before parallel spins gained 215 meV per Am, so its differences hold much of that gain, and aren't couplings of the spins."]}}